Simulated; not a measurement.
{"formula": "K2AuBr7", "space_group": "I4/mmm", "property": "band gap", "method": {"name": "HSE06, without phonons or spin–orbit coupling, but for the values that name the coupling", "program": "dft", "known_error": "In our one test on a compound with trivalent Cu, Ag or Au, the mixed-valent AgO, HSE06's gap was a few tenths of an eV narrower than the measured one, though it often overstates other metals' gaps between d levels."}, "notes": ["HSE06's band edges were sought on its k-mesh, at points where the ground state's bands lie at or near their edges, and where its own levels pointed to a narrower gap. So a place that symmetry doesn't fix is usually taken from those bands, and is only rough.", "The change that spin–orbit coupling makes to the gap is from HSE06 made self-consistent with it.", "Coordinates of k are in the reciprocal axes of the conventional cell."], "values": {"band_gap_eV": 1.75, "gap_type": "indirect", "valence_top_at": "near k = (0.56, 0, 0)", "conduction_bottom_at": "zone-boundary point k = (0.5, 0.5, 0.5)", "least_direct_gap_eV": 1.92, "least_direct_gap_at": "zone-boundary point k = (0.5, 0.5, 0)", "band_gap_with_spin_orbit_eV": 1.74, "least_direct_gap_with_spin_orbit_eV": 1.9}, "structure": {"cell": {"a": 7.899, "c": 11.1}, "sites": [["K", "4d", 0, 0.5, 0.25], ["Au", "2a", 0, 0, 0], ["Br", "2b", 0, 0, 0.5], ["Br", "4e", 0, 0, 0.2705], ["Br", "8h", 0.2204, 0.2204, 0]], "relaxed_in": "r²SCAN+rVV10", "starting_structure": "a calculated one from the Alexandria database"}, "ground_state": {"method": "r²SCAN+rVV10", "program": "dft", "energy_above_hull_meV_per_atom": 72, "band_gap_eV": 1.25, "band_gap_with_spin_orbit_eV": 1.21, "magnetic_order": "none"}, "notes_on_the_results": {"notes": ["In hindsight, the test on AgO probably shows no error of HSE06's."]}, "run_times": {"this_property": ["HSE06 single point with band energies, 2 runs (10 atoms): 12 s (16 k-points, bands at 2 k-points) and 33 s (75 k-points, bands at 6 k-points) on 16 vCPUs (Intel Xeon).", "HSE06+SOC single point with band energies (10 atoms, 16 k-points, bands at 2 k-points): 2.0 min on 16 vCPUs (Intel Xeon).", "Together these used 45 vCPU-minutes."]}}